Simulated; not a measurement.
{"formula": "Sr3SnO", "space_group": "Pm-3m", "property": "surface energy and work function", "of": {"face": "(1 1 1)", "terminations": ["Sr3Sn, with O at 1.48 Å beneath it as cut", "O, with Sr3Sn at 1.48 Å beneath it as cut"]}, "method": {"name": "r²SCAN+rVV10 on a slab", "program": "dft", "known_error": "In our r²SCAN tests, work functions were 0.2 eV too low on average and up to 0.7 (37 faces of 16 crystals), and five elements' mean surface energies within 21% of measurement; compounds' are untested."}, "notes": ["The surface stress is rough: in our test on one face of a metal, it went from 0.8 to 1.9 N/m with the mesh and the thickness.", "The cut breaks 13.2 Sr–Sn (3.62 Å) and 6.6 Sr–O (2.56 Å) bonds per nm², for the two new faces together.", "The slab's two sides differ, so its energy and stress are their means, and any pair of numbers is in the order of the terminations.", "The slab is bare and stoichiometric. A learned potential (PET-OMat) chose its cut and starting positions, from which r²SCAN+rVV10 relaxed it, with its middle held. A reconstruction may have been missed, and no other thickness was tried.", "The values leave out spin–orbit coupling."], "caution": "The crystal's structure or ground state is in some doubt; see the notes after the results.", "structure": {"cell": {"a": 5.122}, "sites": [["Sr", "3c", 0, 0.5, 0.5], ["Sn", "1a", 0, 0, 0], ["O", "1b", 0.5, 0.5, 0.5]], "relaxed_in": "r²SCAN+rVV10", "starting_structure": "a calculated one from the Materials Project", "slab": {"atoms": 25, "thickness_A": 14.8, "surface_cell": {"a": 7.24, "b": 7.24, "gamma": 60.0}}}, "values": {"mean_surface_energy_J_per_m2": 1.19, "work_function_eV": [3.14, 3.69], "mean_tensile_surface_stress_averaged_over_directions_N_per_m": -0.3, "outer_atoms_move_out_from_slab_middle_A": [{"Sr": 0.02, "Sn": -0.07}, {"O": -0.56}]}, "ground_state": {"method": "r²SCAN+rVV10", "program": "dft", "energy_above_hull_meV_per_atom": 0, "magnetic_order": "none"}, "notes_on_the_results": {"notes": ["Another cut of this face gives 1.08 J/m².", "The remaining notes are on the crystal's structure and ground state.", "The ground state's bands, in r²SCAN+rVV10, touch or overlap only slightly, and that functional can close a real gap."]}, "run_times": {"this_property": ["The learned potential PET-OMat, first guess at the structure, which DFT may not use (5 atoms): 10 s on 4 vCPUs (AMD EPYC).", "The learned potential PET-OMat, screening and relaxations of candidate slabs, 3 runs (at most 112 atoms): from 39 s (1 face) to 72 s (7 faces) on 16 vCPUs, summing to 2.6 min.", "r²SCAN+rVV10 relaxation in a fixed cell, 5 runs (cell with vacuum): from 97 s (25 atoms, 25 k-points, 5 steps) to 7.4 min (30 atoms, 32 k-points, 6 steps) on 16 vCPUs (AMD EPYC), summing to 19 min.", "r²SCAN+rVV10 single point, 7 runs: from 13 s (10 atoms, 858 k-points) to 2.6 min (30 atoms, 66 k-points, cell with vacuum) on 16 vCPUs, summing to 9.5 min.", "r²SCAN+rVV10 single point, 3 runs (5 atoms): from 22 s (1,573 k-points) to 67 s (1,584 k-points) on 4 vCPUs, summing to 2.1 min.", "r²SCAN+rVV10 single point with band energies (50 atoms, 40 k-points, bands at 14 k-points, cell with vacuum): 4.4 min on 16 vCPUs (AMD EPYC).", "Together these used 9.5 vCPU-hours.", "These runs were for 5 cuts of its faces together."]}}